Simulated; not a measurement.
{"series": "Crystals of Ti with 2 ligands bound by 1 Cl, 2 ligands bound by 5 C", "what_changes": "the ligands, or the crystal's form", "about": "These values are gathered from the members' own records, and the series may have further members that aren't given here. A pair of members is compared in the methods that have both. The methods disagree on it if two put it in opposite orders, each by more than any stated margin, and it's otherwise too close to tell if one is within that margin. Signs are counted likewise. A percentage is null where the mean size is within the margin. Agreement between methods doesn't show that they're right.", "quantities": [{"quantity": "the static energy of sublimation, in kJ/mol", "methods_and_checks": ["Plane-wave PAW DFT in VASP 6.6.1, at 520 eV, without spin–orbit coupling. rev-vdW-DF2 relaxed the crystal, with its cell and in its starting symmetry unless a mode at Γ proved clearly unstable, and the free molecule. r²SCAN-D4, r²SCAN+rVV10 and, in all but the dearest crystals, PBE0-D4 are single points on those structures. The compound is taken to stay this crystal and to evaporate whole: melting, other crystal forms, the loss of a ligand and decomposition weren't calculated, so a value doesn't show that it can be sublimed. In a check against measurements, rev-vdW-DF2 met our marks for enthalpies and temperatures, but missed our mark for changes between like compounds. They're mostly halides, carbonyls, cyclopentadienyls and β-diketonates, with no amide or alkoxide. Some vibrations, single points and gases' shapes were redone after its first scores. On 69 measured crystals the enthalpy's mean error was 13% in rev-vdW-DF2, 13% in r²SCAN-D4, 19% in r²SCAN+rVV10 and 11% in PBE0-D4, with biases of +8%, +3%, +17% and +3%. Part of that is the measurements', as two of one compound differ by 13% on average, in the 39 that have several. In rev-vdW-DF2 the change between 92 like pairs was off by 14 kJ/mol (81% of its mean size), with the right sign in 40 of the 53 changes of 10 kJ/mol or more. On 29, the kelvins at which a measured pressure is reached were off by 8%, 12%, 8% and 12%, in that order of methods, and the pressures by a mean 1.0, 1.6, 1.0 and 1.7 powers of ten. For the 16 metal-organics, hypothetical packings included, log10 of the calculated pressure over the measured one averaged +1.2, +1.9, +0.1 and +2.4, and 9 M(acac)3's entropies of sublimation were 12 to 20% too high, which r²SCAN+rVV10's high enthalpies offset. Hypothetical packings were off by 24% in 25 enthalpies and 15% in 6 temperatures, in rev-vdW-DF2. The worst temperature, ZrBr4's, was off by -44%."], "members": [{"member": "Ti(C5H5)2Cl2 (C5H5 is c1cc[cH-]c1) in P-1, hypothetical, packed as its analogue in COD 2003328", "rev-vdW-DF2": 118.3, "r²SCAN-D4": 104.3, "r²SCAN+rVV10": 120.5, "PBE0-D4": 106.7}, {"member": "Ti(C5H4Me)2Cl2 (C5H4Me is Cc1cc[cH-]c1) in Pnma, hypothetical, packed as its analogue in COD 2214811", "rev-vdW-DF2": 126.0, "r²SCAN-D4": 111.8, "r²SCAN+rVV10": 130.7, "PBE0-D4": 110.5}, {"member": "Ti(C9H13)(C5H5)Cl2 (C9H13 is CCCCc1ccc[cH-]1; C5H5 is c1cc[cH-]c1) in Pna2_1, hypothetical, packed as its analogue in COD 1504419", "rev-vdW-DF2": 135.0, "r²SCAN-D4": 118.0, "r²SCAN+rVV10": 137.1, "PBE0-D4": 119.3}, {"member": "Ti(C8H11)2Cl2 (C8H11 is Cc1c[c-](C)cc1C) in C2/c, COD 2200356", "rev-vdW-DF2": 139.5, "r²SCAN-D4": 121.8, "r²SCAN+rVV10": 144.3, "PBE0-D4": 117.1}, {"member": "Ti(C5H4tBu)2Cl2 (C5H4tBu is CC(C)(C)c1cc[cH-]c1) in P2_1, COD 4509232", "rev-vdW-DF2": 146.1, "r²SCAN-D4": 125.9, "r²SCAN+rVV10": 148.3, "PBE0-D4": 124.4}, {"member": "Ti(C5H4tBu)2Cl2 (C5H4tBu is CC(C)(C)c1cc[cH-]c1) in P2_12_12_1, COD 4509233", "rev-vdW-DF2": 145.6, "r²SCAN-D4": 125.4, "r²SCAN+rVV10": 147.5, "PBE0-D4": 124.2}, {"member": "Ti(C11H21Si2)(C5H4SiMe3)Cl2 (C11H21Si2 is C[Si](C)(C)c1cc[c-]([Si](C)(C)C)c1; C5H4SiMe3 is C[Si](C)(C)c1cc[cH-]c1) in P2_1/c, COD 2232663", "rev-vdW-DF2": 155.6, "r²SCAN-D4": 133.6, "r²SCAN+rVV10": 153.5, "PBE0-D4": 135.3}], "agreement": {"margin": 2.0, "all methods": {"on_each_member's_sign": {"agree": 7, "disagree": 0}, "on_each_pair's_order": {"agree": 19, "disagree": 1, "too_close_to_tell": 1}}, "r²SCAN-D4 against rev-vdW-DF2": {"on_each_member's_sign": {"agree": 7, "disagree": 0}, "on_each_pair's_order": {"agree": 20, "disagree": 0, "too_close_to_tell": 1}, "mean_difference": -17.9, "mean_absolute_difference_as_percent_of_the_mean_size": 13.0, "mean_absolute_difference_in_changes_between_members_as_percent_of_their_mean_size": 24.1}, "r²SCAN+rVV10 against rev-vdW-DF2": {"on_each_member's_sign": {"agree": 7, "disagree": 0}, "on_each_pair's_order": {"agree": 20, "disagree": 0, "too_close_to_tell": 1}, "mean_difference": 2.26, "mean_absolute_difference_as_percent_of_the_mean_size": 2.1, "mean_absolute_difference_in_changes_between_members_as_percent_of_their_mean_size": 16.2}, "PBE0-D4 against rev-vdW-DF2": {"on_each_member's_sign": {"agree": 7, "disagree": 0}, "on_each_pair's_order": {"agree": 19, "disagree": 1, "too_close_to_tell": 1}, "mean_difference": -18.4, "mean_absolute_difference_as_percent_of_the_mean_size": 13.3, "mean_absolute_difference_in_changes_between_members_as_percent_of_their_mean_size": 31.0}}}, {"quantity": "the temperature at which the crystal's vapour pressure is 133 Pa, in K", "methods_and_checks": ["Plane-wave PAW DFT in VASP 6.6.1, at 520 eV, without spin–orbit coupling. rev-vdW-DF2 relaxed the crystal, with its cell and in its starting symmetry unless a mode at Γ proved clearly unstable, and the free molecule. r²SCAN-D4, r²SCAN+rVV10 and, in all but the dearest crystals, PBE0-D4 are single points on those structures. The compound is taken to stay this crystal and to evaporate whole: melting, other crystal forms, the loss of a ligand and decomposition weren't calculated, so a value doesn't show that it can be sublimed. Every method shares rev-vdW-DF2's harmonic vibrations. The crystal has no thermal expansion or disorder, which overstates the entropy of sublimation and the pressure. The gas is ideal, with one conformer and any mirror image. Above its melting point the real pressure is the liquid's, which is lower. In a check against measurements, rev-vdW-DF2 met our marks for enthalpies and temperatures, but missed our mark for changes between like compounds. They're mostly halides, carbonyls, cyclopentadienyls and β-diketonates, with no amide or alkoxide. Some vibrations, single points and gases' shapes were redone after its first scores. On 69 measured crystals the enthalpy's mean error was 13% in rev-vdW-DF2, 13% in r²SCAN-D4, 19% in r²SCAN+rVV10 and 11% in PBE0-D4, with biases of +8%, +3%, +17% and +3%. Part of that is the measurements', as two of one compound differ by 13% on average, in the 39 that have several. In rev-vdW-DF2 the change between 92 like pairs was off by 14 kJ/mol (81% of its mean size), with the right sign in 40 of the 53 changes of 10 kJ/mol or more. On 29, the kelvins at which a measured pressure is reached were off by 8%, 12%, 8% and 12%, in that order of methods, and the pressures by a mean 1.0, 1.6, 1.0 and 1.7 powers of ten. For the 16 metal-organics, hypothetical packings included, log10 of the calculated pressure over the measured one averaged +1.2, +1.9, +0.1 and +2.4, and 9 M(acac)3's entropies of sublimation were 12 to 20% too high, which r²SCAN+rVV10's high enthalpies offset. Hypothetical packings were off by 24% in 25 enthalpies and 15% in 6 temperatures, in rev-vdW-DF2. The worst temperature, ZrBr4's, was off by -44%."], "members": [{"member": "Ti(C5H5)2Cl2 (C5H5 is c1cc[cH-]c1) in P-1, hypothetical, packed as its analogue in COD 2003328", "rev-vdW-DF2": 443.0, "r²SCAN-D4": 388.0, "r²SCAN+rVV10": 452.0, "PBE0-D4": 397.0}, {"member": "Ti(C5H4tBu)2Cl2 (C5H4tBu is CC(C)(C)c1cc[cH-]c1) in P2_12_12_1, COD 4509233", "rev-vdW-DF2": 514.0, "r²SCAN-D4": 439.0, "r²SCAN+rVV10": 522.0, "PBE0-D4": 435.0}], "agreement": {"margin": 5.0, "all methods": {"on_each_member's_sign": {"agree": 2, "disagree": 0}, "on_each_pair's_order": {"agree": 1, "disagree": 0}}, "r²SCAN-D4 against rev-vdW-DF2": {"on_each_member's_sign": {"agree": 2, "disagree": 0}, "on_each_pair's_order": {"agree": 1, "disagree": 0}, "mean_difference": -65.0, "mean_absolute_difference_as_percent_of_the_mean_size": 13.6, "mean_absolute_difference_in_changes_between_members_as_percent_of_their_mean_size": 28.2}, "r²SCAN+rVV10 against rev-vdW-DF2": {"on_each_member's_sign": {"agree": 2, "disagree": 0}, "on_each_pair's_order": {"agree": 1, "disagree": 0}, "mean_difference": 8.5, "mean_absolute_difference_as_percent_of_the_mean_size": 1.8, "mean_absolute_difference_in_changes_between_members_as_percent_of_their_mean_size": 1.4}, "PBE0-D4 against rev-vdW-DF2": {"on_each_member's_sign": {"agree": 2, "disagree": 0}, "on_each_pair's_order": {"agree": 1, "disagree": 0}, "mean_difference": -62.5, "mean_absolute_difference_as_percent_of_the_mean_size": 13.1, "mean_absolute_difference_in_changes_between_members_as_percent_of_their_mean_size": 46.5}}}]}